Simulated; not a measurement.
{"formula": "Pb3Mn3(TeO6)(PO4)2", "space_group": "P321", "property": "magnetic ordering temperature, exchange couplings and magnons", "method": {"name": "r²SCAN+U (U = 1.7 eV on Mn) fit to collinear orders' energies, with a classical Monte Carlo", "program": "The DFT code and UppASD 6.0.2", "known_error": "On oxides and fluorides with a U it was mostly too low, and came within a quarter of the measured ordering temperature for 7 of 9 in our first test but only 1 of 11 in a second, where it gave 0.1 to 2 times the measured one, and it was far too high for a ferromagnetic iodide."}, "notes": ["These values belong to the calculated collinear order, which may well not be the real one, and another order would have others.", "The couplings are from the energies of collinear orders, with the relaxed crystal held. 11 runs were made, in cells of up to 46 atoms. The k-meshes have 16 to 36 points.", "The model leaves out anisotropy, which can hold a collinear order against a small gain.", "The Curie–Weiss temperature is much rougher than an ordering temperature, and can have the wrong sign where couplings compete.", "A coupling's neighbours are the number of such pairs that an atom of its first site has, on average.", "With the same couplings, quantum spins S would have mean-field and Curie–Weiss temperatures (S + 1)/S times as large as these classical ones.", "With a U the couplings and magnons may still be too strong. Classical spins order too low, which can hide that in the temperature.", "The values leave out spin–orbit coupling.", "The remaining notes are on the crystal's structure and ground state.", "In our tests on oxides, the gap in r²SCAN with a U missed measured ones by 0.5 eV on average, and was about as often too wide as too narrow.", "With spin–orbit coupling a gap in r²SCAN+U is usually too narrow, so it needn't be nearer the real one than the gap without.", "r²SCAN+U can choose the wrong magnetic order, or give one to a crystal that really has none."], "caution": "Some of these results are doubtful; see the notes after them.", "structure": {"cell": {"a": 8.538, "c": 5.342}, "sites": [["Pb", "3e", 0.3981, 0, 0], ["Mn", "3f", 0.7471, 0, 0.5], ["P", "2d", "1/3", "2/3", 0.439], ["Te", "1a", 0, 0, 0], ["O", "2d", "1/3", "2/3", 0.7243], ["O", "6g", 0.0874, 0.2125, 0.7933], ["O", "6g", 0.2121, 0.7379, 0.329]], "relaxed_in": "r²SCAN+U (U = 1.7 eV on Mn)", "starting_structure": "a calculated one from the Materials Project"}, "values": {"curie_temperature_K": null, "mean_field_temperature_K": null, "curie_weiss_temperature_K": -17, "model_keeps_the_order": false, "magnon_bandwidth_meV": null, "mean_spins_with_what_they_induce_μB": {"Mn": 5.0}, "chief_couplings": [{"pair": "Mn–Mn", "distance_Å": 3.74, "neighbours": 2, "spins": "67% opposed", "J_meV": -0.29}, {"pair": "Mn–Mn", "distance_Å": 5.34, "neighbours": 2, "spins": "parallel", "J_meV": -0.14}, {"pair": "Mn–Mn", "distance_Å": 5.62, "neighbours": 4, "spins": "67% opposed", "J_meV": -0.31}, {"pair": "Mn–Mn", "distance_Å": 6.52, "neighbours": 2, "spins": "67% opposed", "J_meV": -1.18}]}, "ground_state": {"method": "r²SCAN+U", "program": "dft", "energy_above_hull_meV_per_atom": 5, "magnetic_order": "ferrimagnetic", "kind_of_order_is_decided_in_this_method": false}, "notes_on_the_results": {"notes": ["They are fitted to E = −Σ J e·e over pairs of unit vectors, so a positive J favours parallel spins. There are 4 couplings, out to 6.5 Å, which take in those of longer bonds. The fit has no separate term for one bond within that reach, at 6.52 Å, so its coupling is either missing or taken in by others. The fit misses the energies by 0.02 meV per spin, where those energies span 3.5 meV per spin. One of the orders lies 0.67 meV per spin below the calculated order.", "All of one atom's couplings add up to: Mn +1.11 meV. In such a sum each counts as positive where it favours this order. In the model, parallel spins lie 2.8 meV per spin above this order, with the structure held.", "Cooled in UppASD, the model ends in a spiral or canted state, 1.0 meV per spin below this order. That gain is 64.8% of the cooled state's energy. In that state the Mn–Mn pairs at 5.62 Å that are parallel in this order have a mean cosine of −0.50, and the Mn–Mn pairs at 6.52 Å that are parallel in this order have a mean cosine of −1.00.", "In a classical Monte Carlo (UppASD) the cooled state orders at 6.6 K, against 12 K in mean field. Since that state isn't the collinear order that was calculated, neither of its temperatures is given as a value. In a ferrimagnet the Curie–Weiss temperature describes only the susceptibility far above the transition, and says little about the transition itself.", "The remaining notes are on the crystal's structure and ground state.", "The magnetic order is undecided, since the lowest states are too close to rank with confidence.", "The gap depends on the order: in r²SCAN+U and on the same k-points, another state, with opposed spins and no net moment, has a gap that is 0.08 eV wider."]}, "run_times": {"this_property": ["r²SCAN+U single point, 10 runs (spin-polarised): from 12 s (46 atoms, 18 k-points) to 26 s (46 atoms, 16 k-points) on 16 vCPUs (AMD EPYC), summing to 3.1 min.", "r²SCAN+U single point (23 atoms, 36 k-points, spin-polarised): 30 s on 4 vCPUs (AMD EPYC).", "UppASD, classical Heisenberg Monte Carlo temperature scan with the model's ground state (3 spins and 15 couplings per cell, supercells of some thousands of spins): 45 s on 16 vCPUs (AMD EPYC).", "Together these used 63 vCPU-minutes."]}}